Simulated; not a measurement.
{"formula": "AgZnF3", "space_group": "R-3c", "property": "infrared spectrum", "method": {"name": "r²SCAN, from the harmonic vibrations at Γ and the Born charges", "program": "dft", "known_error": "In our tests of r²SCAN on 200 measured infrared and Raman lines of 41 crystals, half of the frequencies were within 1.6% and nine in ten within 7%, soft ones worst, but no intensity was compared with a measurement."}, "notes": ["By symmetry, the optical modes are A1g + 4Eg, seen in Raman spectra alone; 3A2u + 5Eu, seen in infrared spectra alone; and 2A1u + 3A2g, seen in neither.", "Only a few kinds of bond are examined in naming a mode's motion, so it may also stretch others.", "The lines are at their harmonic, transverse frequencies, and a negative one is imaginary. Stability away from Γ wasn't calculated. Intensities are areas, averaged over directions and for a mole of the formula as it's written. A relative one has the largest as 100, and is null where symmetry forbids the line. Brackets give the direction of the field that is absorbed. Only the main shares of the kinetic energy are given.", "The remaining notes are on the crystal's structure and ground state.", "r²SCAN puts Cu's and Ag's filled d levels too high, so such a compound's gap is typically 1 to 2 eV too narrow, and can close."], "caution": "Some of these results are doubtful; see the notes after them.", "values": {"infrared_active_lines": 8, "strongest_line_cm-1": null, "as_calculated_for_the_unstable_structure": {"strongest_line_cm-1": 210, "its_intensity_km_per_mol": 251, "total_intensity_km_per_mol": 1050, "highest_polar_longitudinal_frequency_cm-1": 479, "lines": [{"frequency_cm-1": -35, "symmetry": "Eg", "relative_intensity": null, "raman_active": true, "kinetic_energy": "F 93%"}, {"frequency_cm-1": 55, "symmetry": "A2g", "relative_intensity": null, "raman_active": false, "kinetic_energy": "Ag 100%"}, {"frequency_cm-1": 63, "symmetry": "A2u (∥ c)", "relative_intensity": 20, "raman_active": false, "kinetic_energy": "Ag 52%, F 30%, Zn 18%"}, {"frequency_cm-1": 93, "symmetry": "Eu (⊥ c)", "relative_intensity": 11, "raman_active": false, "kinetic_energy": "F 45%, Ag 34%, Zn 21%"}, {"frequency_cm-1": 95, "symmetry": "Eg", "relative_intensity": null, "raman_active": true, "kinetic_energy": "Ag 91%"}, {"frequency_cm-1": 138, "symmetry": "Eu (⊥ c)", "relative_intensity": 8, "raman_active": false, "kinetic_energy": "F 61%, Zn 27%"}, {"frequency_cm-1": 150, "symmetry": "A2u (∥ c)", "relative_intensity": 64, "raman_active": false, "kinetic_energy": "F 57%, Zn 42%"}, {"frequency_cm-1": 196, "symmetry": "A1g", "relative_intensity": null, "raman_active": true, "kinetic_energy": "F 100%"}, {"frequency_cm-1": 210, "symmetry": "Eu (⊥ c)", "relative_intensity": 100, "raman_active": false, "kinetic_energy": "F 49%, Zn 44%"}, {"frequency_cm-1": 214, "symmetry": "A1u", "relative_intensity": null, "raman_active": false, "kinetic_energy": "Zn 87%"}, {"frequency_cm-1": 217, "symmetry": "A2g", "relative_intensity": null, "raman_active": false, "kinetic_energy": "F 100%"}, {"frequency_cm-1": 244, "symmetry": "Eu (⊥ c)", "relative_intensity": 92, "raman_active": false, "kinetic_energy": "Zn 69%, F 31%", "motion": "stretches Zn–F"}, {"frequency_cm-1": 257, "symmetry": "A1u", "relative_intensity": null, "raman_active": false, "kinetic_energy": "F 87%"}, {"frequency_cm-1": 270, "symmetry": "Eg", "relative_intensity": null, "raman_active": true, "kinetic_energy": "F 98%"}, {"frequency_cm-1": 289, "symmetry": "Eg", "relative_intensity": null, "raman_active": true, "kinetic_energy": "F 100%", "motion": "stretches Zn–F"}, {"frequency_cm-1": 405, "symmetry": "A2u (∥ c)", "relative_intensity": 48, "raman_active": false, "kinetic_energy": "F 88%", "motion": "stretches Zn–F"}, {"frequency_cm-1": 429, "symmetry": "Eu (⊥ c)", "relative_intensity": 75, "raman_active": false, "kinetic_energy": "F 89%", "motion": "stretches Zn–F"}, {"frequency_cm-1": 514, "symmetry": "A2g", "relative_intensity": null, "raman_active": false, "kinetic_energy": "F 100%", "motion": "stretches Zn–F"}]}}, "structure": {"cell": {"a": 5.628, "c": 13.583}, "sites": [["Ag", "6a", 0, 0, 0.25], ["Zn", "6b", 0, 0, 0], ["F", "18e", 0.4259, 0, 0.25]], "relaxed_in": "r²SCAN", "starting_structure": "a calculated one from the Alexandria database"}, "ground_state": {"method": "r²SCAN", "program": "dft", "energy_above_hull_meV_per_atom": 0, "magnetic_order": "none"}, "notes_on_the_results": {"notes": ["The second strongest line, at 244 cm⁻¹, is 92% as strong as the strongest, so a small error could make them change places. No line or strength counts as a value, since the structure is unstable.", "The Born charges, as means over directions and each element's atoms, are 1.40 for Ag, 2.36 for Zn and −1.25 for F.", "An imaginary frequency means that in r²SCAN the crystal would distort along that vibration. Moving the atoms along the vibration at 35i cm⁻¹ would lower the space group to C2/c, or further, depending on how its components are combined.", "The remaining notes are on the crystal's structure and ground state.", "Learned potentials relaxed some other structures of this formula and put them higher, and DFT didn't calculate them, so one may still be lower."]}, "run_times": {"this_property": ["r²SCAN DFPT Γ-point phonons, permittivity and Born charges with their ground state (10 atoms, 5×5×5 k-mesh, further k-points of its own for the field's response): 21 s on 16 vCPUs (Intel Xeon)."]}}